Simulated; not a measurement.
{"formula": "Sr4GaON3", "space_group": "Pbca", "property": "electric field gradients and quadrupole couplings", "method": {"name": "r²SCAN", "program": "dft", "known_error": "In our tests on 74 crystals, 83 quadrupole couplings of various elements lay typically 10% from the measured ones, and within 25% four times in five, though small ones can be far off."}, "notes": ["The gradients are for atoms at rest. Vzz is the tensor's principal value of largest size. A coupling is the size of eQVzz/h, for the isotope's tabulated quadrupole moment Q (Stone, IAEA, INDC(NDS)-0833, 2021). A site's number counts its element's sites in the structure's order.", "The remaining notes are on the crystal's structure and ground state.", "The gap in r²SCAN is typically 20 to 30% too narrow, by our tests."], "caution": "Some of these results are doubtful; see the notes after them.", "values": {"sites": {"Sr1": {"Vzz_1e21_V_per_m2": 8.74, "asymmetry": 0.74, "isotope": "87Sr", "quadrupole_coupling_size_MHz": 64.5, "highest_NQR_line_MHz": 10.3}, "Sr2": {"Vzz_1e21_V_per_m2": 17.0, "asymmetry": 0.02, "isotope": "87Sr", "quadrupole_coupling_size_MHz": 125, "highest_NQR_line_MHz": 20.9}, "Sr3": {"Vzz_1e21_V_per_m2": -8.74, "asymmetry": 0.85, "isotope": "87Sr", "quadrupole_coupling_size_MHz": 64.4, "highest_NQR_line_MHz": 10.1}, "Sr4": {"Vzz_1e21_V_per_m2": -2.92, "asymmetry": 0.78, "isotope": "87Sr", "quadrupole_coupling_size_MHz": 21.5, "highest_NQR_line_MHz": 3.4}, "Ga": {"Vzz_1e21_V_per_m2": 21.6, "asymmetry": 0.18, "Vzz_axis": "at 89° to its shortest bond (to N)", "isotope": "69Ga", "quadrupole_coupling_size_MHz": 89.2, "highest_NQR_line_MHz": 44.9}, "O": {"Vzz_1e21_V_per_m2": -2.11, "asymmetry": 0.15, "isotope": "17O", "quadrupole_coupling_size_MHz": 1.3, "highest_NQR_line_MHz": 0.39}, "N1": {"Vzz_1e21_V_per_m2": 1.87, "asymmetry": 0.67, "isotope": "14N", "quadrupole_coupling_size_MHz": 0.927, "highest_NQR_line_MHz": 0.85}, "N2": {"Vzz_1e21_V_per_m2": -1.83, "asymmetry": 0.64, "isotope": "14N", "quadrupole_coupling_size_MHz": 0.907, "highest_NQR_line_MHz": 0.824}, "N3": {"Vzz_1e21_V_per_m2": 4.49, "asymmetry": 0.81, "isotope": "14N", "quadrupole_coupling_size_MHz": 2.22, "highest_NQR_line_MHz": 2.11}}}, "structure": {"cell": {"a": 7.317, "b": 23.614, "c": 7.379}, "sites": [["Sr", "8c", 0.0439, 0.063, 0.1424], ["Sr", "8c", 0.0302, 0.7563, 0.7407], ["Sr", "8c", 0.1161, 0.5579, 0.8496], ["Sr", "8c", 0.2171, 0.1444, 0.5147], ["Ga", "8c", 0.2243, 0.1709, -0.0076], ["O", "8c", 0.254, 0.0259, 0.5263], ["N", "8c", 0.0702, 0.1253, 0.8468], ["N", "8c", 0.1225, 0.6277, 0.1491], ["N", "8c", 0.2217, 0.2497, 0.4987]], "relaxed_in": "r²SCAN", "starting_structure": "a measured one from the Crystallography Open Database"}, "ground_state": {"method": "r²SCAN", "program": "dft", "energy_above_hull_meV_per_atom": 65, "magnetic_order": "none"}, "notes_on_the_results": {"notes": ["By Löwdin's projections, Ga's p orbital along the axis of Vzz holds 0.51 electrons, and the two across it 0.57 each on average. These counts move charge from anions to cations, so they compare only between sites with like neighbours, and to about 0.03 electron. In our tests an imbalance of under 0.2 electron followed the gradient poorly.", "Where the asymmetry is near 1, Vzz's sign and axis say little."]}, "run_times": {"this_property": ["r²SCAN single point with electric field gradients (72 atoms, 32 k-points): 58 s on 16 vCPUs (AMD EPYC).", "r²SCAN single point (72 atoms, 32 k-points): 92 s on 16 vCPUs (AMD EPYC).", "Together these used 40 vCPU-minutes."]}}